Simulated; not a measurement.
{"material": "amorphous Sb₅₆Te₄₄", "family": "selector and phase-change alloys", "design": {"base": "Te", "second": "Sb", "second_percent": 56, "third": null, "third_percent": 0, "fourth": null, "fourth_percent": 0}, "nominal_atomic_percent": {"Sb": 56.0, "Te": 44.0}, "method": "One cell of this glass, which learned potentials quenched from the melt and DFT then relaxed. One cell's values scatter about the glass's. The melts were cooled under a load, which was chosen to bring six trial glasses near their measured densities. So fast a quench leaves more disorder than a real glass has, and the composition may really crystallise or unmix. VASP then calculated the cells in r²SCAN+rVV10 at one k-point, without spin. A cell counts as relaxed if no force is over 0.15 eV/Å. A learned potential proposes how the ions follow a strain or a field, and directions in which it slides are pinned. That can leave one cell's modulus a fifth too high. The moduli are Voigt's averages, an upper bound. Neighbours are counted within 0.4 Å of the sum of their covalent radii but not across four-membered rings, and their means are over the atoms. The mean bond length averages each kind of bond's median. The formation energy is from the elements' crystals and molecules, whose runs had their own cutoff and k-meshes, with no correction. The electrons' responses are plain r²SCAN's. The spectrum is of independent electrons on a finer mesh, with the empty bands raised by HSE06's shift. Tauc's line is fitted where α is 100,000 to 400,000 per cm. The index is at 1550 nm, from that spectrum alone. The index leaves out the defects' absorption, below the Tauc gap or under 0.25 eV in r²SCAN. A nearly gapless cell's index can be a fifth from the others'.", "check_against_measurements": {"summary": "Against measurements on chalcogenide films and glasses, this method's mean error, and its root-mean-square error in a change, were: density 3% low and 4% (32 cases, and 1 with no value); Young's modulus 14% low and 20% (32 cases); index 7% high and 11% (18 cases); dielectric constant κ 4% high and 24% (8 cases, and 2 with no value); Tauc gap 22% low and 29% (27 cases). Over amorphous materials of all sorts, they were 1% high and 2% for 50 bond lengths, and 1% high and 13% for 53 coordination numbers. Between like materials the Tauc gap did no better than predicting no change. There were too few cases to judge dielectric constant κ. No formation energy or thermal conductivity was compared.", "properties": {"density": {"bar": "met", "least_change_taken_as_resolved": "10%"}, "Young's modulus": {"bar": "missed, with an error in a change of 20%, against a bar of 13% and 44% for predicting no change", "least_change_taken_as_resolved": "22%"}, "refractive index": {"bar": "missed, with an error in a change of 11%, against a bar of 3.5% and 22% for predicting no change", "least_change_taken_as_resolved": "13%"}, "mean bond length": {"bar": "missed, with an error in a change of 2.7% among films, against a bar of 2% and 22% for predicting no change", "least_change_taken_as_resolved": "4%"}, "mean coordination number": {"bar": "missed, with an error in a change of 13% (15% among films), against a bar of 10% and 69% for predicting no change", "least_change_taken_as_resolved": "17%"}}, "failed": {"Tauc gap, between like materials": "an error in a change of 29%, against a bar of 9% and 24% for predicting no change"}}, "atoms_in_the_cell": {"Sb": 56, "Te": 44}, "density_g_per_cm3": 5.994, "youngs_modulus_gpa": 24.977, "mean_coordination": 2.68, "mean_bond_length_angstrom": 2.896, "formation_energy_ev_per_atom": 0.041, "bulk_modulus_gpa": 19.153, "shear_modulus_gpa": 9.736, "failures": [], "structure_from_the_learned_potential": {"cubic_cell_side_angstrom": 14.855, "positions_angstrom": {"Sb": [[5.155, 14.076, 10.365], [7.453, 12.388, 6.501], [14.232, 6.114, 3.696], [10.942, 0.586, 0.281], [5.847, 3.56, 3.137], [12.788, 9.052, 1.166], [1.488, 10.05, 7.439], [8.675, 3.444, 8.7], [7.35, 5.551, 6.843], [11.031, 4.809, 1.231], [12.531, 3.893, 4.586], [10.444, 11.881, 11.431], [6.965, 14.608, 1.368], [12.519, 1.962, 8.268], [10.808, 10.572, 5.079], [2.475, 2.742, 11.786], [1.241, 11.612, 0.587], [14.256, 13.782, 1.064], [1.273, 3.726, 2.284], [6.777, 5.57, 14.379], [11.603, 14.825, 4.51], [3.056, 13.289, 2.158], [13.751, 1.535, 3.309], [3.155, 6.526, 8.5], [14.487, 3.396, 6.642], [12.879, 7.17, 6.015], [0.737, 0.973, 5.507], [12.012, 10.71, 9.249], [6.75, 9.472, 7.522], [8.669, 1.191, 11.462], [9.891, 3.037, 13.971], [3.64, 10.202, 4.73], [0.11, 12.083, 10.752], [12.411, 12.312, 3.34], [3.81, 10.596, 12.063], [3.476, 9.667, 14.82], [12.384, 12.591, 13.98], [10.768, 8.058, 9.29], [0.146, 8.867, 9.721], [0.047, 10.408, 2.954], [6.221, 12.15, 12.685], [0.736, 4.624, 13.148], [4.547, 12.855, 6.352], [7.576, 10.252, 14.593], [13.684, 14.583, 11.676], [6.453, 1.735, 7.487], [7.872, 7.283, 3.293], [13.91, 2.852, 14.662], [10.823, 11.287, 1.194], [13.167, 6.311, 14.774], [1.26, 12.853, 8.213], [2.584, 5.533, 0.321], [13.594, 4.897, 10.722], [8.385, 8.214, 11.066], [6.111, 4.293, 10.477], [7.708, 0.3, 5.337]], "Te": [[2.356, 13.052, 12.221], [0.869, 0.698, 14.25], [12.295, 6.952, 12.149], [9.177, 6.866, 0.656], [8.811, 14.068, 13.7], [5.949, 8.248, 13.37], [5.139, 11.424, 2.603], [9.302, 8.175, 6.879], [7.774, 14.283, 9.251], [5.995, 7.068, 9.322], [1.83, 4.892, 4.748], [1.568, 12.433, 4.576], [11.343, 7.753, 3.408], [3.659, 2.604, 1.321], [2.08, 8.394, 3.238], [0.003, 6.409, 8.17], [2.262, 7.452, 11.024], [3.131, 3.713, 9.115], [0.418, 1.425, 10.01], [8.649, 4.76, 4.294], [4.753, 14.017, 14.556], [5.589, 7.916, 5.419], [8.279, 11.385, 3.946], [13.878, 10.302, 13.401], [9.953, 9.438, 13.219], [9.721, 1.164, 2.751], [3.905, 0.413, 7.888], [5.807, 1.568, 11.951], [8.521, 5.129, 11.929], [5.013, 3.93, 6.146], [4.213, 11.226, 8.674], [10.626, 12.311, 7.36], [7.13, 2.608, 0.546], [11.448, 4.639, 8.774], [1.29, 7.991, 14.289], [4.337, 5.094, 12.625], [13.803, 14.073, 6.879], [5.34, 0.485, 3.784], [11.274, 14.474, 10.158], [10.102, 1.844, 6.684], [12.308, 2.725, 12.296], [13.74, 9.842, 6.143], [5.345, 6.339, 2.182], [7.839, 10.963, 10.282]]}}, "structure_relaxed_by_dft": {"cubic_cell_side_angstrom": 15.102, "positions_angstrom": {"Sb": [[5.339, 14.433, 10.863], [7.682, 13.029, 6.722], [14.497, 6.042, 3.75], [11.209, 0.77, 0.368], [5.861, 3.628, 3.047], [13.105, 9.248, 1.042], [1.434, 10.067, 7.625], [9.227, 3.451, 8.657], [7.732, 5.44, 6.81], [11.103, 5.014, 1.209], [12.815, 3.89, 4.845], [9.783, 12.065, 11.433], [7.081, 14.977, 1.509], [13.04, 1.714, 8.354], [10.951, 10.853, 5.332], [2.572, 2.862, 12.012], [1.301, 11.832, 0.784], [14.454, 13.946, 1.095], [1.406, 4.033, 1.982], [6.966, 5.709, 14.472], [11.827, 14.982, 4.545], [3.098, 13.445, 2.381], [13.838, 1.594, 3.331], [2.848, 6.385, 8.626], [14.873, 3.357, 6.774], [13.041, 7.329, 5.891], [0.783, 1.042, 5.357], [11.841, 10.914, 9.712], [6.749, 9.358, 7.438], [9.157, 1.1, 11.775], [10.121, 3.18, 14.229], [3.763, 10.193, 4.778], [0.215, 12.307, 10.989], [12.602, 12.434, 3.436], [3.912, 10.967, 12.455], [3.529, 9.865, 0.032], [12.559, 12.8, 14.271], [10.652, 8.254, 9.453], [0.244, 8.932, 10.053], [0.097, 10.511, 3.108], [6.243, 12.603, 13.051], [0.75, 4.806, 13.173], [4.741, 13.039, 6.41], [7.656, 10.147, 15.026], [14.003, 14.797, 11.898], [6.425, 1.749, 7.718], [7.957, 7.372, 3.259], [14.262, 3.029, 14.862], [11.042, 11.387, 1.232], [13.199, 6.466, 14.909], [1.485, 12.876, 8.388], [2.597, 5.877, 0.035], [13.542, 4.924, 10.946], [8.201, 8.31, 11.189], [6.379, 3.99, 10.671], [7.79, 0.554, 5.477]], "Te": [[2.35, 13.324, 12.563], [0.831, 0.764, 14.621], [12.162, 6.979, 12.33], [9.304, 7.178, 0.612], [9.115, 14.437, 14.078], [5.947, 8.385, 13.614], [5.172, 11.518, 2.588], [9.413, 8.374, 6.934], [7.986, 14.525, 9.701], [6.194, 7.266, 9.287], [1.972, 4.838, 4.573], [1.565, 12.473, 4.708], [11.601, 7.973, 3.468], [3.711, 2.678, 1.219], [2.066, 8.445, 3.382], [15.038, 6.527, 8.457], [2.492, 7.57, 11.168], [3.169, 3.631, 9.314], [0.44, 1.498, 10.276], [8.818, 4.806, 4.186], [4.837, 14.383, 14.929], [5.525, 7.833, 5.368], [8.353, 11.647, 4.329], [13.937, 10.468, 13.515], [9.947, 9.867, 13.339], [9.916, 1.138, 2.828], [3.92, 0.4, 7.527], [6.181, 1.636, 12.411], [8.643, 5.187, 11.992], [5.301, 3.981, 6.346], [4.171, 11.61, 8.836], [10.981, 12.615, 7.599], [7.344, 2.705, 0.655], [11.782, 4.772, 8.638], [1.274, 8.282, 14.378], [4.597, 5.142, 12.565], [14.134, 14.466, 6.875], [5.426, 0.504, 3.839], [11.597, 14.643, 10.452], [10.454, 1.602, 6.867], [12.474, 2.69, 12.564], [13.889, 9.977, 6.443], [5.532, 6.392, 2.045], [7.406, 10.932, 10.308]]}}, "run_times": ["melt and quench on a learned NEP in LAMMPS, and an anneal on PET-MAD-S 1.6, 6 runs (100 atoms): 803 to 1,059 s each on 4 vCPUs (Intel Xeon).", "r²SCAN+rVV10 relaxation in VASP, 6 runs (100 atoms): 669 to 1,993 s each on 16 vCPUs (AMD EPYC).", "r²SCAN response to a field in VASP, with no result, 2 runs: 151 to 11,154 s each on 16 vCPUs (AMD EPYC).", "r²SCAN+rVV10 elastic constants in VASP, 6 runs (100 atoms): 903 to 1,572 s each on 16 vCPUs (AMD EPYC, Intel Xeon).", "HSE06 levels in VASP, 4 runs (100 atoms): 135 to 190 s each on 16 vCPUs (AMD EPYC, Intel Xeon).", "r²SCAN optical spectrum in VASP, 4 runs (100 atoms): 480 to 791 s each on 16 vCPUs (AMD EPYC, Intel Xeon).", "r²SCAN response to a field in VASP, 2 runs (100 atoms): 4,506 to 9,052 s each on 16 vCPUs (AMD EPYC).", "r²SCAN+rVV10 force constants in VASP (100 atoms): 1,044 s on 16 vCPUs (AMD EPYC)."]}